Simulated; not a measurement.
{"series": "SiH3CH3* → SiH2CH3* + H* on IrSi(011)", "what_changes": "the layer that covers the face", "about": "These values are gathered from the members' own records, and the series may have further members that aren't given here. A pair of members is compared in the methods that have both. The methods disagree on it if two put it in opposite orders, each by more than any stated margin, and it's otherwise too close to tell if one is within that margin. Signs are counted likewise. A percentage is null where the mean size is within the margin. Agreement between methods doesn't show that they're right.", "quantities": [{"quantity": "the top above the free molecule, in eV", "methods_and_checks": ["Plane-wave PAW DFT. rev-vdW-DF2 made the structures and vibrations, from starts that learned potentials proposed, and r²SCAN+rVV10, optB88-vdW and RPBE are single points on those structures. optB88-vdW is close kin to rev-vdW-DF2, so their agreement shows little. RPBE has no dispersion, so it binds large fragments too weakly, to the slab and to each other. A star marks what is adsorbed. Energies are electronic, with no zero-point energy unless they say so. PET-MAD ran with D3 dispersion. A covered cell keeps its whole layer, and no barrier to getting through that is counted. Against 15 barriers of small molecules on Ru, Rh, Ir and NiAl, derived from measurements (three are those of functionals that match molecular beams, one of them RPBE), the mean absolute error was 0.41 eV (46% of the mean size) in rev-vdW-DF2, 0.50 (55%) in r²SCAN+rVV10, 0.35 (39%) in optB88-vdW and 0.16 (18%) in RPBE. On average rev-vdW-DF2 put the 7 from the gas 0.56 eV (77%) too low, the 5 splittings on the surface 0.29 eV (31%) too low and the 3 recombinations 0.28 eV (22%) too high. In rev-vdW-DF2, 29 differences between them of over 0.2 eV (0.87 on average) were 58% off, and 86% had the right sign. So rev-vdW-DF2 missed our pass mark (0.2 eV and 25%, with differences under 50% off and 85% right in sign). RPBE met it. Trends between faces are barely tested. No measured case had a halogen, a precursor or a large ligand, or was on Mo or a silicide. That check is of clean faces. Among spectators only two values were checked, water's binding among O on Ru and CO's barrier to burning among O on Rh (with 0.44 of a layer, against the measured 0.5), and the mean absolute error was 0.18 eV (20% of the mean size) in rev-vdW-DF2, 0.33 (37%) in r²SCAN+rVV10, 0.18 (21%) in optB88-vdW and 0.27 (30%) in RPBE. These are too few for a pass."], "members": [{"member": "none", "note": "The saddle's mode hardly changes the reacting Si–H distance, so it's mainly another motion, such as a turn, a slide or an approach to the slab.", "rev-vdW-DF2": -0.35, "r²SCAN+rVV10": -0.42, "optB88-vdW": -0.37, "RPBE": 0.24}, {"member": "CH2CHCH2*, 4 in the cell, or 2.5 a nm²", "note": "Its own record lists doubts.", "rev-vdW-DF2": -0.07, "r²SCAN+rVV10": -0.11, "optB88-vdW": -0.07, "RPBE": 1.05}, {"member": "PF3*, 7 in the cell, or 4.4 a nm²", "note": "Its own record lists doubts.", "rev-vdW-DF2": -0.08, "r²SCAN+rVV10": -0.23, "optB88-vdW": -0.1, "RPBE": 0.99}, {"member": "F*, 8 in the cell, or 5.1 a nm²", "note": "Its own record lists doubts.", "rev-vdW-DF2": -0.65, "r²SCAN+rVV10": -0.78, "optB88-vdW": -0.67, "RPBE": 0.23}, {"member": "Si*, 12 in the cell, or 7.6 a nm²", "note": "Its own record lists doubts.", "rev-vdW-DF2": -0.17, "r²SCAN+rVV10": -0.21, "optB88-vdW": -0.16, "RPBE": 0.55}, {"member": "CH3*, 14 in the cell, or 8.9 a nm²", "note": "Its own record lists doubts. ", "r²SCAN+rVV10": 1.72, "optB88-vdW": 1.92, "RPBE": 3.12}, {"member": "Cl*, 14 in the cell, or 8.9 a nm²", "note": "On the lowest proposed path DFT found no saddle, and its start relaxed straight to the products. Its own record lists doubts.", "r²SCAN+rVV10": -0.79, "optB88-vdW": -0.3, "RPBE": 0.89}]}]}